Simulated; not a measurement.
{"material": "SrSn₀.₂₅Ti₀.₇₅O₃/NaTa₀.₇₅Sb₀.₂₅O₃ on SrSn₀.₂₅Ti₀.₇₅O₃(001)", "family": "junctions of perovskite oxides", "design": {"substrate": "SrSn0.25Ti0.75O3", "face": "001", "first": "SrSn0.25Ti0.75O3", "second": "NaTa0.75Sb0.25O3"}, "junction": "SrSn₀.₂₅Ti₀.₇₅O₃/NaTa₀.₇₅Sb₀.₂₅O₃ on SrSn₀.₂₅Ti₀.₇₅O₃(001)", "structure": "perovskite", "substrate": "SrSn₀.₂₅Ti₀.₇₅O₃", "face": "(001)", "method": {"program": "dft", "version": "0.2.0 for most permittivities and relaxations of superlattices", "settings": "PAW at 520 eV. Each layer is relaxed in r²SCAN as a strained bulk crystal. Its band edges are those of a dielectric-dependent hybrid, which is PBE0 with its share of exact exchange set once to the inverse of the layer's electronic permittivity in r²SCAN. r²SCAN adds the shifts from a finer k-mesh and from spin–orbit coupling. The potentials at the atoms of an r²SCAN superlattice line up the two layers, whose middles are held while the interfaces relax, and the barriers are the mean of its two interfaces'."}, "check_against_measurements": {"summary": "The barrier for holes was compared with five measured junctions (Schafranek et al., 2011; Treske et al., 2015; Baniecki et al., 2017; Kim et al., 2019; Hoffmann et al., 2026), which are too few for a verdict. Two of the five are photoemission values that their authors think 0.3 and 0.4 eV too small, and two more junctions were left out since laboratories disagree. Its mean error was 0.58 eV in a value, more than the measured values' mean size of 0.34 eV, and 0.43 eV in a change between two junctions, which beats predicting no change (0.73 eV) only through one of the five. Two barriers calculated as 1.1 eV were measured as 0.16 and 0.30 eV, and one calculated as −0.54 eV as 0.15 eV. HSE06, which hadn't been chosen beforehand, did better on the same five, with 0.37 eV in a value and 0.16 eV in a change. The barrier for electrons did worse than predicting no change, with a mean error of 1.2 eV on six junctions, whose values were derived from valence offsets and gaps, or from tunnelling fits that their authors call underestimates (Kim et al., 2017 and 2019; Cho et al., 2021). Alloys and the gaps are unchecked.", "properties": {"barrier for holes": {"bar": "missed, with too few cases, an error in a change of 0.43 eV, against a bar of 0.35 and 0.73 for predicting no change, and an error in a value of 0.58 eV, against a bar of 0.17", "least_change_taken_as_resolved": "0.75 eV"}}, "failed": {"barrier for electrons": "an error in a change of 0.83 eV, against a bar of 0.13 and 0.27 for predicting no change"}}, "warnings": "An alloy is one small ordered cell, the interfaces are undoped, and the atoms don't vibrate. Whether a layer could be grown, or would relax its strain, separate or take another structure, is untested. Each bulk layer keeps a centre of inversion, so a ferroelectric is calculated unpolarised. The superlattice's free planes can polarise. In five junctions with a titanate, barring their moves in the plane changed the r²SCAN line-up by up to 0.05 eV. Relaxed in the DFT code's r²SCAN, eleven alloys' lattice constants lay from 0.1% below to 0.8% above the interpolated ones, so an alloy's strains can be out by that much. Two B cations in equal amounts are in rock-salt order, whose gap may be far from a random alloy's. The layers share an AO plane at one interface and a BO₂ plane at the other, and the barriers are the mean of the two. Those planes leave no charge even where the cations' valences differ, so any electron gas is left out.", "definitions": "The barrier for electrons is the second layer's conduction edge less the first's, and that for holes is the first's valence edge less the second's. Of the four methods, the last is the result, and the only one that the check against measurements speaks of. The substrate only sets the lattice in the plane. Strain is positive under tension, against a lattice that in an alloy is interpolated linearly between calculated ones.", "barriers_from_the_first_layer_into_the_second_eV": {"r²SCAN": {"electrons": 0.263, "holes": 0.344}, "HSE06": {"electrons": 0.15, "holes": 0.337}, "dielectric-dependent hybrid": {"electrons": 0.263, "holes": 0.507}, "that hybrid with spin–orbit coupling": {"electrons": 0.227, "holes": 0.514}}, "calculated_alignment": "straddling (type I)", "layers": [{"material": "SrSn₀.₂₅Ti₀.₇₅O₃", "is_an_ordered_model_of_an_alloy": true, "strains_along_the_cell_vectors_in_the_plane_percent": [0.0, 0.0], "principal_strains_in_the_plane_percent": [0.0, 0.0], "strain_along_the_growth_percent": 0.33, "mean_bonds_A": {"Sn–O": 2.04, "Ti–O": 1.964}, "mean_B_O_B_angles_degrees": {"in the plane": 167.9, "across the plane": 173.2}, "electronic_permittivity_r2scan": 5.05, "share_of_exact_exchange": 0.198, "orbitals_of_the_edges_r2scan": {"valence": {"O 2p": 0.998}, "conduction": {"Ti 3d": 0.997}}, "gap_eV": {"r²SCAN": 2.404, "HSE06": 3.501, "dielectric-dependent hybrid": 3.765, "that hybrid with spin–orbit coupling": 3.762}, "structure_before_relaxing_A": {"symbols": ["O", "O", "O", "O", "O", "O", "O", "O", "O", "O", "O", "O", "Sn", "Ti", "Ti", "Ti", "Sr", "Sr", "Sr", "Sr"], "cell": [[5.573, 0.0, 0.0], [0.0, 5.573, 0.0], [0.0, 0.0, 7.882]], "positions": [[1.253925, 1.532575, -0.197035], [4.040425, 1.253925, 0.197035], [1.532575, 4.319075, -0.197035], [4.319075, 4.040425, 0.197035], [0.278671, 0.0, 1.9705], [2.507829, 2.7865, 1.9705], [1.253925, 1.532575, 4.138035], [4.040425, 1.253925, 3.743965], [1.532575, 4.319075, 4.138035], [4.319075, 4.040425, 3.743965], [-0.278671, 0.0, 5.9115], [3.065171, 2.7865, 5.9115], [0.0, 0.0, 0.0], [2.7865, 2.7865, 0.0], [0.0, 0.0, 3.941], [2.7865, 2.7865, 3.941], [2.7865, 0.0, 1.9705], [0.0, 2.7865, 1.9705], [2.7865, 0.0, 5.9115], [0.0, 2.7865, 5.9115]]}, "structure_after_relaxing_A": {"symbols": ["O", "O", "O", "O", "O", "O", "O", "O", "O", "O", "O", "O", "Sn", "Ti", "Ti", "Ti", "Sr", "Sr", "Sr", "Sr"], "cell": [[5.573, 0.0, 0.0], [0.0, 5.573, 0.0], [0.002249, -0.023344, 7.908163]], "positions": [[1.216024, 1.617343, 7.824368], [3.932162, 1.213397, 0.081017], [1.643087, 4.336259, 7.827145], [4.359224, 3.932312, 0.083795], [0.123665, -0.001162, 2.031408], [2.675637, 2.786095, 1.991476], [1.445217, 1.332612, 4.031184], [4.230125, 1.432645, 3.877617], [1.345124, 4.11701, 4.030546], [4.130032, 4.217044, 3.876978], [5.451584, -0.022182, 5.876754], [2.899612, 2.763561, 5.916686], [-0.0, 0.0, 0.0], [2.7865, 2.7865, 0.0], [0.001124, -0.011672, 3.954081], [2.787624, 2.774828, 3.954081], [2.783847, -0.022343, 2.032401], [0.007857, 2.767036, 2.032811], [2.791402, -0.001001, 5.875762], [-0.005608, 2.78262, 5.875352]]}}, {"material": "NaTa₀.₇₅Sb₀.₂₅O₃", "is_an_ordered_model_of_an_alloy": true, "strains_along_the_cell_vectors_in_the_plane_percent": [1.81, 1.81], "principal_strains_in_the_plane_percent": [1.81, 1.81], "strain_along_the_growth_percent": -0.39, "mean_bonds_A": {"Ta–O": 1.988, "Sb–O": 1.988}, "mean_B_O_B_angles_degrees": {"in the plane": 161.3, "across the plane": 156.3}, "electronic_permittivity_r2scan": 4.4, "share_of_exact_exchange": 0.227, "orbitals_of_the_edges_r2scan": {"valence": {"O 2p": 0.997}, "conduction": {"O 2p": 0.011, "Ta 5d": 0.98, "Sb 5s": 0.006}}, "gap_eV": {"r²SCAN": 3.011, "HSE06": 3.988, "dielectric-dependent hybrid": 4.535, "that hybrid with spin–orbit coupling": 4.503}, "structure_before_relaxing_A": {"symbols": ["O", "O", "O", "O", "O", "O", "O", "O", "O", "O", "O", "O", "Ta", "Ta", "Ta", "Sb", "Na", "Na", "Na", "Na"], "cell": [[5.573, 0.0, 0.0], [0.0, 5.573, 0.0], [0.0, 0.0, 7.659186]], "positions": [[1.253925, 1.532575, -0.191465], [4.040425, 1.253925, 0.191465], [1.532575, 4.319075, -0.191465], [4.319075, 4.040425, 0.191465], [0.278671, 0.0, 1.914797], [2.507829, 2.7865, 1.914797], [1.253925, 1.532575, 4.021058], [4.040425, 1.253925, 3.638128], [1.532575, 4.319075, 4.021058], [4.319075, 4.040425, 3.638128], [-0.278671, 0.0, 5.74439], [3.065171, 2.7865, 5.74439], [0.0, 0.0, 0.0], [2.7865, 2.7865, 0.0], [0.0, 0.0, 3.829593], [2.7865, 2.7865, 3.829593], [2.7865, 0.0, 1.914797], [0.0, 2.7865, 1.914797], [2.7865, 0.0, 5.74439], [0.0, 2.7865, 5.74439]]}, "structure_after_relaxing_A": {"symbols": ["O", "O", "O", "O", "O", "O", "O", "O", "O", "O", "O", "O", "Ta", "Ta", "Ta", "Sb", "Na", "Na", "Na", "Na"], "cell": [[5.573, 0.0, 0.0], [0.0, 5.573, 0.0], [-0.000506, 0.002622, 7.711573]], "positions": [[1.28029, 1.508446, 7.443009], [4.067067, 1.283393, 0.274104], [1.505426, 4.292229, 7.437469], [4.292203, 4.067176, 0.268564], [0.390207, 0.041681, 1.928608], [2.373948, 2.840472, 1.93234], [1.276878, 1.509392, 4.147942], [4.063911, 1.281074, 3.560222], [1.508582, 4.294548, 4.151351], [4.295616, 4.06623, 3.563631], [5.182287, -0.039059, 5.782965], [3.198546, 2.73515, 5.779232], [-0.0, -0.0, -0.0], [2.7865, 2.7865, -0.0], [-0.000253, 0.001311, 3.855786], [2.786247, 2.787811, 3.855786], [2.822381, -0.089371, 1.926103], [-0.039312, 2.699529, 1.925689], [2.750112, 0.091992, 5.785469], [0.038806, 2.876093, 5.785884]]}}], "superlattice": {"thicknesses_A": {"NaTa₀.₇₅Sb₀.₂₅O₃": 21.2, "SrSn₀.₂₅Ti₀.₇₅O₃": 25.7}, "atoms_held": [1, 3, 6, 8, 11, 14, 17, 20, 23, 26, 29, 31, 34, 36, 39, 42, 45, 48, 51, 53, 56, 59, 63, 66, 70, 73, 76, 79, 82, 85, 89, 92, 95, 98, 102, 105, 108, 111, 115, 118], "structure_before_relaxing_A": {"symbols": ["O", "O", "O", "O", "O", "O", "O", "O", "O", "O", "O", "O", "O", "O", "O", "O", "O", "O", "O", "O", "O", "O", "O", "O", "O", "O", "O", "O", "O", "O", "O", "O", "O", "Ta", "Ta", "Ta", "Ta", "Ta", "Ta", "Ta", "Ta", "Sb", "Sb", "Sb", "Na", "Na", "Na", "Na", "Na", "Na", "Na", "Na", "Na", "Na", "Na", "O", "O", "O", "O", "O", "O", "O", "O", "O", "O", "O", "O", "O", "O", "O", "O", "O", "O", "O", "O", "O", "O", "O", "O", "O", "O", "O", "O", "O", "O", "O", "O", "O", "O", "O", "O", "O", "O", "O", "Sn", "Sn", "Sn", "Ti", "Ti", "Ti", "Ti", "Ti", "Ti", "Ti", "Ti", "Ti", "Ti", "Sr", "Sr", "Sr", "Sr", "Sr", "Sr", "Sr", "Sr", "Sr", "Sr", "Sr", "Sr", "Sr"], "cell": [[5.573, 0.0, 0.0], [0.0, 5.573, 0.0], [0.005918, -0.068658, 46.908356]], "positions": [[1.286714, 1.437167, 46.639792], [1.28029, 1.508446, 7.443009], [1.279784, 1.511068, 15.154582], [4.066561, 1.286015, 7.985677], [4.066055, 1.288637, 15.69725], [1.51185, 4.22095, 46.634252], [1.505426, 4.292229, 7.437469], [1.50492, 4.294851, 15.149042], [4.291697, 4.069798, 7.980137], [4.291191, 4.07242, 15.69171], [0.390207, 0.041681, 1.928608], [0.389701, 0.044303, 9.640181], [0.389195, 0.046925, 17.351754], [2.373948, 2.840472, 1.93234], [2.373442, 2.843094, 9.643913], [2.372936, 2.845716, 17.355486], [1.276878, 1.509392, 4.147942], [1.276372, 1.512014, 11.859515], [1.275866, 1.514636, 19.571088], [4.063911, 1.281074, 3.560222], [4.063405, 1.283696, 11.271795], [4.062899, 1.286318, 18.983368], [1.508582, 4.294548, 4.151351], [1.508076, 4.29717, 11.862924], [1.50757, 4.299792, 19.574497], [4.295616, 4.06623, 3.563631], [4.29511, 4.068852, 11.275204], [4.294604, 4.071474, 18.986777], [5.182287, 5.533941, 5.782965], [5.181781, 5.536563, 13.494538], [3.198546, 2.73515, 5.779232], [3.19804, 2.737772, 13.490805], [3.197534, 2.740394, 21.202378], [0.0, 0.0, 0.0], [5.572494, 0.002622, 7.711573], [5.571988, 0.005244, 15.423146], [2.785994, 2.789122, 7.711573], [2.785488, 2.791744, 15.423146], [5.572747, 0.001311, 3.855786], [5.572241, 0.003933, 11.567359], [5.571735, 0.006555, 19.278932], [2.786247, 2.787811, 3.855786], [2.785741, 2.790433, 11.567359], [2.785235, 2.793055, 19.278932], [2.822381, 5.483629, 1.926103], [2.821875, 5.486251, 9.637676], [2.821369, 5.488873, 17.349249], [5.533688, 2.699529, 1.925689], [5.533182, 2.702151, 9.637262], [5.532676, 2.704773, 17.348835], [2.750112, 0.091992, 5.785469], [2.749606, 0.094614, 13.497042], [0.038806, 2.876093, 5.785884], [0.0383, 2.878715, 13.497457], [0.037794, 2.881337, 21.20903], [1.212946, 1.642062, 23.100072], [1.215195, 1.618718, 31.008235], [1.217444, 1.595374, 38.916398], [3.931333, 1.214772, 23.264884], [3.933582, 1.191428, 31.173047], [3.935831, 1.168084, 39.08121], [3.932162, 1.213397, 0.081017], [1.640009, 4.360978, 23.102849], [1.642258, 4.337634, 31.011012], [1.644507, 4.31429, 38.919175], [4.358395, 3.933687, 23.267662], [4.360644, 3.910343, 31.175825], [4.362893, 3.886999, 39.083988], [4.359224, 3.932312, 0.083795], [0.122836, 0.000213, 25.215275], [0.125085, -0.023131, 33.123438], [0.127334, -0.046475, 41.031601], [2.674808, 2.78747, 25.175343], [2.677057, 2.764126, 33.083506], [2.679306, 2.740782, 40.991669], [1.444388, 1.333987, 27.215051], [1.446637, 1.310643, 35.123214], [1.448886, 1.287299, 43.031377], [4.229296, 1.43402, 27.061484], [4.231545, 1.410676, 34.969647], [4.233794, 1.387332, 42.87781], [1.344295, 4.118385, 27.214413], [1.346544, 4.095041, 35.122576], [1.348793, 4.071697, 43.030739], [4.129203, 4.218419, 27.060845], [4.131452, 4.195075, 34.969008], [4.133701, 4.171731, 42.877171], [5.448506, 0.002537, 21.152458], [5.450755, -0.020807, 29.060621], [5.453004, -0.044151, 36.968784], [5.455253, 5.505505, 44.876947], [2.898783, 2.764936, 29.100553], [2.901032, 2.741592, 37.008716], [2.903281, 2.718248, 44.916879], [5.572171, 0.001375, 23.183867], [5.57442, -0.021969, 31.09203], [5.576669, -0.045313, 39.000193], [2.785671, 2.787875, 23.183867], [2.78792, 2.764531, 31.09203], [2.790169, 2.741187, 39.000193], [2.7865, 2.7865, 0.0], [5.573295, -0.010297, 27.137948], [5.575544, -0.033641, 35.046111], [5.577793, -0.056985, 42.954274], [2.786795, 2.776203, 27.137948], [2.789044, 2.752859, 35.046111], [2.791293, 2.729515, 42.954274], [2.783018, -0.020968, 25.216268], [2.785267, -0.044312, 33.124431], [2.787516, 5.505344, 41.032594], [0.007028, 2.768411, 25.216678], [0.009277, 2.745067, 33.124841], [0.011526, 2.721723, 41.033004], [2.788324, 0.023718, 21.151466], [2.790573, 0.000374, 29.059629], [2.792822, -0.02297, 36.967792], [2.795071, -0.046314, 44.875955], [5.566563, 2.783995, 29.059219], [5.568812, 2.760651, 36.967382], [5.571061, 2.737307, 44.875545]]}, "structure_after_relaxing_A": {"symbols": ["O", "O", "O", "O", "O", "O", "O", "O", "O", "O", "O", "O", "O", "O", "O", "O", "O", "O", "O", "O", "O", "O", "O", "O", "O", "O", "O", "O", "O", "O", "O", "O", "O", "Ta", "Ta", "Ta", "Ta", "Ta", "Ta", "Ta", "Ta", "Sb", "Sb", "Sb", "Na", "Na", "Na", "Na", "Na", "Na", "Na", "Na", "Na", "Na", "Na", "O", "O", "O", "O", "O", "O", "O", "O", "O", "O", "O", "O", "O", "O", "O", "O", "O", "O", "O", "O", "O", "O", "O", "O", "O", "O", "O", "O", "O", "O", "O", "O", "O", "O", "O", "O", "O", "O", "O", "Sn", "Sn", "Sn", "Ti", "Ti", "Ti", "Ti", "Ti", "Ti", "Ti", "Ti", "Ti", "Ti", "Sr", "Sr", "Sr", "Sr", "Sr", "Sr", "Sr", "Sr", "Sr", "Sr", "Sr", "Sr", "Sr"], "cell": [[5.573, 0.0, 0.0], [0.0, 5.573, 0.0], [0.005918, -0.068658, 46.908356]], "positions": [[1.470126, 1.303347, 46.634971], [1.28029, 1.508446, 7.443009], [1.265411, 1.535396, 15.139156], [4.066561, 1.286015, 7.985677], [4.05091, 1.276955, 15.680801], [1.328273, 4.082804, 46.640057], [1.505426, 4.292229, 7.437469], [1.525626, 4.319507, 15.170738], [4.291697, 4.069798, 7.980137], [4.311622, 4.062297, 15.694017], [0.342433, 0.055554, 1.915057], [0.389701, 0.044303, 9.640181], [0.378078, 0.115487, 17.337972], [2.438104, 2.827561, 1.897943], [2.373442, 2.843094, 9.643913], [2.396977, 2.812565, 17.355546], [1.251858, 1.52603, 4.120229], [1.276372, 1.512014, 11.859515], [1.241123, 1.54422, 19.580706], [4.035256, 1.240441, 3.575331], [4.063405, 1.283696, 11.271795], [3.999511, 1.219749, 19.049743], [1.532377, 4.316802, 4.109363], [1.508076, 4.29717, 11.862924], [1.565424, 4.359315, 19.468937], [4.332755, 4.03141, 3.571254], [4.29511, 4.068852, 11.275204], [4.325941, 4.044475, 18.959286], [5.189239, 5.527071, 5.782056], [5.181781, 5.536563, 13.494538], [3.177632, 2.735201, 5.769845], [3.19804, 2.737772, 13.490805], [3.132088, 2.814436, 21.200522], [-0.003173, -0.041827, 0.011484], [5.572494, 0.002622, 7.711573], [5.563578, -0.031077, 15.417999], [2.785994, 2.789122, 7.711573], [2.772945, 2.750936, 15.420991], [5.564882, -0.001347, 3.861286], [5.572241, 0.003933, 11.567359], [5.566309, -0.006425, 19.258127], [2.788874, 2.78207, 3.827183], [2.785741, 2.790433, 11.567359], [2.783042, 2.793207, 19.288087], [2.788956, 5.457813, 1.896203], [2.821875, 5.486251, 9.637676], [2.801264, 5.458597, 17.327667], [5.560626, 2.703995, 1.889584], [5.533182, 2.702151, 9.637262], [5.541338, 2.662127, 17.333042], [2.750008, 0.095905, 5.768876], [2.749606, 0.094614, 13.497042], [0.03534, 2.878135, 5.770987], [0.0383, 2.878715, 13.497457], [-0.00395, 2.864243, 21.393383], [1.289978, 1.568528, 23.009544], [1.215195, 1.618718, 31.008235], [1.220968, 1.592768, 38.905186], [3.986511, 1.282883, 23.382931], [3.933582, 1.191428, 31.173047], [3.942604, 1.175207, 39.104098], [4.254726, 1.524014, 0.092774], [1.567148, 4.303469, 23.110346], [1.642258, 4.337634, 31.011012], [1.643, 4.313464, 38.907881], [4.248249, 4.040741, 23.450065], [4.360644, 3.910343, 31.175825], [4.358563, 3.893523, 39.107789], [4.096896, 4.305201, 0.097603], [0.20165, 0.066402, 25.240479], [0.125085, -0.023131, 33.123438], [0.169411, -0.020297, 41.040462], [2.584575, 2.767353, 25.187906], [2.677057, 2.764126, 33.083506], [2.641775, 2.761755, 41.001149], [1.431117, 1.379494, 27.284631], [1.446637, 1.310643, 35.123214], [1.433925, 1.337349, 43.087509], [4.199142, 1.443138, 27.054326], [4.231545, 1.410676, 34.969647], [4.206276, 1.393113, 42.844572], [1.36139, 4.16149, 27.246216], [1.346544, 4.095041, 35.122576], [1.355467, 4.126014, 43.089676], [4.157106, 4.221434, 27.024672], [4.131452, 4.195075, 34.969008], [4.163734, 4.183081, 42.850628], [5.289496, -0.100878, 21.179936], [5.42293, -0.012279, 29.065887], [5.453004, -0.044151, 36.968784], [5.372208, 5.566117, 44.908413], [2.919044, 2.791225, 29.108228], [2.901032, 2.741592, 37.008716], [2.989711, 2.765894, 44.918489], [5.560165, 0.006904, 23.206565], [5.57442, -0.021969, 31.09203], [5.578295, -0.048307, 39.004809], [2.779496, 2.798831, 23.256854], [2.78792, 2.764531, 31.09203], [2.782367, 2.737286, 39.008507], [2.769928, 2.713296, 0.010916], [5.57165, -0.084416, 27.139717], [5.575544, -0.033641, 35.046111], [5.568195, -0.144647, 42.959305], [2.770796, 2.698248, 27.16383], [2.789044, 2.752859, 35.046111], [2.797261, 2.637353, 42.974509], [2.785645, -0.056963, 25.231018], [2.785267, -0.044312, 33.124431], [2.789097, 5.463449, 41.031401], [-0.011496, 2.733125, 25.204674], [0.009277, 2.745067, 33.124841], [0.00835, 2.684805, 41.032892], [2.760899, 0.096869, 21.343523], [2.793016, -0.029037, 29.067913], [2.792822, -0.02297, 36.967792], [2.784993, -0.140265, 44.896533], [5.556271, 2.760984, 29.063985], [5.568812, 2.760651, 36.967382], [5.574102, 2.660256, 44.89585]]}}, "run_times": ["r²SCAN relaxation of a strained layer in the DFT code, 4 runs (20 atoms): 57 to 135 s each on 16 vCPUs (Intel Xeon).", "r²SCAN bands and permittivity of a strained layer in the DFT code, 2 runs (20 atoms): 77 to 152 s each on 16 vCPUs (AMD EPYC).", "r²SCAN, HSE06, dielectric-dependent hybrid and spin–orbit levels of a strained layer in the DFT code, 2 runs (20 atoms): 216 to 234 s each on 16 vCPUs (AMD EPYC, Intel Xeon).", "r²SCAN relaxation of the superlattice (120 atoms): 726 s on 16 vCPUs (Intel Xeon)."]}